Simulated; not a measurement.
{"formula": "ZnCm2Po2O6(SO4)2", "space_group": "P-1", "property": "relaxed structure and formation energy", "method": {"name": "r²SCAN", "program": "dft", "known_error": "On compounds of Pa to Cm in our tests, with or without rVV10, it missed over 50 measured formation enthalpies by 0.07 to 0.08 eV per atom and 147 volumes by 2.2% on average."}, "notes": ["DFT took every step of the relaxation. No distortion of lower symmetry was looked for, except any that an order of spins or orbitals brings, so the crystal may be unstable against one.", "The values with spin–orbit coupling rest on a further run, with no atom moved and the spins started along c. All the others leave it out. With Pa to Cm we haven't tested the coupling's effect on the formation energy against measurement, and it can differ much between functionals and between programs.", "The hull is built from a list of measured and predicted phases of these elements, in the same method. Most of those were relaxed by a learned potential and then loosely by DFT, which in a few left the potential's cell as it was.", "In our tests the cohesive energies of Th to Cm missed by up to 1 eV per atom.", "Without spin–orbit coupling, which lowers free atoms of Tl, Pb, Bi and Po, the cohesive energy is too high.", "The density takes Po's mass number as 209.", "The density takes Cm's mass number as 247.", "A label such as O1 counts that element's sites, in the structure's order.", "Our list of phases has no other structure of this formula, so none was compared.", "Nearly all the compounds of Cm and Po from which the hull is built are copies of like elements' compounds, so a missing competing phase is likelier than usual.", "Without spin–orbit coupling, the gap in r²SCAN of a compound of Pb, Bi or Po can be far wider than the real one, as it is in PbTe and Bi₂Te₃.", "With spin–orbit coupling a gap in r²SCAN is usually too narrow, so it needn't be nearer the real one than the gap without.", "r²SCAN can choose the wrong magnetic order, or give one to a crystal that really has none."], "values": {"formation_energy_eV_per_atom": -1.977, "energy_above_hull_meV_per_atom": 0, "cohesive_energy_eV_per_atom": 4.79, "band_gap_eV": 4.22, "gap_is_direct": false, "least_direct_gap_eV": 4.3, "density_g_per_cm3": 7.1, "volume_Å3_per_atom": 14.1, "magnetic_order": "antiferromagnetic", "kind_of_order_is_decided_in_this_method": true, "net_moment_μB_per_formula_unit": 0.0, "formation_energy_with_spin_orbit_eV_per_atom": -1.914, "band_gap_with_spin_orbit_eV": 3.13, "dimensions_of_bonding": 3, "is_polar": false, "nearest_neighbours_Å": {"S–O": 1.48, "Po–O": 2.0, "Zn–O": 2.01, "Cm–O": 2.29}, "neighbours": {"Zn": "6 O (2 at 2.01, 2 at 2.07 and 2 at 2.21 Å) [ZnO₆ octahedron, uneven bonds]", "Cm": "8 O at 2.29 to 2.64 Å", "Po": "6 O (3 at 2.00 to 2.04 and 3 at 2.64 to 2.83 Å) [2 more O at 3.24 to 3.26 Å]", "S": "4 O (3 at 1.48 and 1 at 1.49 Å)", "O1": "1 S at 1.48 Å, 1 Cm at 2.62 Å and 1 Po at 2.83 Å", "O2": "1 S at 1.48 Å, 1 Zn at 2.21 Å (S–O–Zn 132°) and 1 Po at 2.83 Å", "O3": "1 S at 1.49 Å and 2 Cm at 2.54 and 2.64 Å", "O4": "1 Zn at 2.01 Å, 2 Po at 2.04 and 2.64 Å and 1 Cm at 2.59 Å", "O5": "1 Po at 2.02 Å and 2 Cm at 2.35 Å", "O6": "1 Po at 2.00 Å, 1 Zn at 2.07 Å and 1 Cm at 2.29 Å", "O7": "1 S at 1.48 Å and 1 Cm at 2.46 Å"}, "shortest_distances_of_other_pairs_Å": {"Zn–Po": 3.14, "Zn–Cm": 3.41, "Cm–Po": 3.56, "Po–Po": 3.75, "Cm–Cm": 3.78}, "lowest_mixture_of_other_formulas": [{"formula": "Cm2(SO4)3", "space_group": "C2/c", "share_of_atoms": 0.405, "formation_energy_eV_per_atom": -2.234, "structure_is_by_analogy": true}, {"formula": "PoO2", "space_group": "Pbca", "share_of_atoms": 0.286, "formation_energy_eV_per_atom": -1.09, "structure_is_by_analogy": true}, {"formula": "Cm2O2(SO4)", "space_group": "C2/c", "share_of_atoms": 0.214, "formation_energy_eV_per_atom": -2.807, "structure_is_by_analogy": true}, {"formula": "ZnO", "space_group": "P6_3mc", "share_of_atoms": 0.095, "formation_energy_eV_per_atom": -1.636, "structure_is_from": "the Materials Project"}], "energy_above_that_mixture_meV_per_atom": -4}, "structure": {"cell": {"a": 5.358, "b": 8.001, "c": 8.206, "alpha": 61.67, "beta": 73.15, "gamma": 83.68}, "sites": [["Zn", "1a", 0, 0, 0], ["Cm", "2i", 0.0632, 0.2554, 0.518], ["Po", "2i", 0.512, 0.7345, 0.1349], ["S", "2i", 0.261, 0.7485, 0.7598], ["O", "2i", 0.1596, 0.581, 0.7643], ["O", "2i", 0.1404, 0.7593, 0.9407], ["O", "2i", 0.1905, 0.9163, 0.5956], ["O", "2i", 0.262, 0.9417, 0.1502], ["O", "2i", 0.2524, 0.56, 0.3819], ["O", "2i", 0.262, 0.1914, 0.7528], ["O", "2i", 0.4543, 0.2632, 0.2664]], "relaxed_in": "r²SCAN", "before_relaxation": {"source": "a guess, made by putting other elements into another crystal's structure, with its cell estimated from like compounds, by learned potentials and a fit to DFT's volumes", "space_group": "P-1", "cell": {"a": 5.381, "b": 8.004, "c": 8.276, "alpha": 63.54, "beta": 73.12, "gamma": 85.52}, "sites": [["Zn", "1a", 0, 0, 0], ["Cm", "2i", 0.0875, 0.2523, 0.5144], ["Po", "2i", 0.4809, 0.7332, 0.1583], ["S", "2i", 0.2304, 0.7526, 0.7533], ["O", "2i", 0.0971, 0.5942, 0.758], ["O", "2i", 0.1246, 0.7722, 0.9297], ["O", "2i", 0.1781, 0.9211, 0.5904], ["O", "2i", 0.2494, 0.9261, 0.1626], ["O", "2i", 0.251, 0.5663, 0.3914], ["O", "2i", 0.2803, 0.1916, 0.7526], ["O", "2i", 0.4857, 0.272, 0.2786]]}}, "notes_on_the_results": {"notes": ["Through its 6 O, Zn shares edges with 2 Cm and 4 Po, and corners with 2 S. Through its 8 O, Cm shares edges with 1 Zn, 2 Cm, 1 Po and 1 S, and corners with 4 Po and 2 S. Through its 6 O, Po shares edges with 2 Zn, 1 Cm and 1 Po, and corners with 4 Cm and 2 S. Through its 4 O, S shares an edge with 1 Cm, and corners with 1 Zn, 2 Cm and 2 Po.", "The formation energy is relative to hcp Zn, antiferromagnetic distorted double hcp Cm, simple cubic Po, orthorhombic S₈ and O₂ molecules.", "The PoO₂ in the mixture lies 73 meV per atom below a measured form, which is in space group Fm-3m (COD 1534201).", "Polonium and curium have no stable isotopes, so this crystal is radioactive.", "The band gap is indirect, from the zone-boundary point k = (0, 0.5, 0.5) to the zone-boundary point k = (0.5, −0.5, 0). The least direct gap lies at a point near k = (0.04, −0.2, 0.4). Here k is in the reciprocal axes of the conventional cell."]}, "run_times": {"relaxation_and_ground_state": ["r²SCAN single point, 23 runs (spin-polarised): from 12 s (21 atoms, 48 k-points, light settings) to 3.9 min (21 atoms, 140 k-points) on 16 vCPUs, summing to 17 min.", "r²SCAN relaxation (21 atoms, 45 k-points, spin-polarised, 17 steps): 5.6 min on 16 vCPUs (Intel Xeon).", "r²SCAN single point with band energies, 3 runs (21 atoms, spin-polarised): from 49 s (36 k-points, bands at 14 k-points) to 6.2 min (140 k-points, bands at 68 k-points) on 16 vCPUs, summing to 8.6 min.", "r²SCAN+SOC single point with band energies, 2 runs (21 atoms, 36 k-points): 2.3 min (bands at 14 k-points) and 57 min (with a search for the band edges over many further k-points) on 16 vCPUs.", "Together these used 24 vCPU-hours."]}}